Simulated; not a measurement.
{"formula": "Sr2NiPt3Sb4", "space_group": "P-4m2", "property": "band gap", "method": {"name": "HSE06, without phonons or spin–orbit coupling", "program": "dft", "known_error": "In our tests HSE06 closed several narrow gaps, of up to 0.3 eV, and an optical one of 0.75 eV. A zero can also be false where the real crystal has a lower symmetry."}, "structure": {"cell": {"a": 4.637, "c": 10.643}, "sites": [["Sr", "2g", 0, 0.5, 0.2386], ["Ni", "1a", 0, 0, 0], ["Pt", "1b", 0.5, 0.5, 0], ["Pt", "2g", 0, 0.5, 0.6286], ["Sb", "1c", 0.5, 0.5, 0.5], ["Sb", "1d", 0, 0, 0.5], ["Sb", "2g", 0, 0.5, 0.8782]], "relaxed_in": "r²SCAN", "starting_structure": "a calculated one from the Alexandria database"}, "values": {"band_gap_eV": 0.0, "band_gap_with_spin_orbit_eV": null}, "ground_state": {"method": "r²SCAN", "program": "dft", "energy_above_hull_meV_per_atom": 42, "band_gap_eV": 0.0, "band_gap_with_spin_orbit_eV": 0.0, "magnetic_order": "none"}, "notes_on_the_results": {"notes": ["HSE06 with spin–orbit coupling wasn't run, since so plain a metal would have no gap with it either."]}, "run_times": {"this_property": ["HSE06 single point with band energies (10 atoms, 64 k-points, bands at 4 k-points): 38 s on 16 vCPUs (AMD EPYC)."]}}